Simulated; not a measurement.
{"material": "In(101) on N-ended Ta₂N(0001) (ε-Fe₂N structure)", "family": "metal films on conducting carbides and nitrides", "design": {"metal": "In(101)", "substrate": "Ta2N(0001):N"}, "interface": "In(101) on N-ended Ta₂N(0001) (ε-Fe₂N structure)", "metal_structure": "body-centred tetragonal", "model": "A clean film on a clean face, at 0 K. It is strained to a common cell with at least six of its atoms to a layer, and never to a smaller one or a multiple of that, even where the two lattices match, so it usually meets the face at many different sites. The work of adhesion is the work to part them, or twice the metal's surface energy if that is less. The contact angle follows from it by the Young–Dupré equation.", "method": "r²SCAN+rVV10 with PAW at 450 eV, in the DFT code. The learned potential PET-MAD searched for the face's reconstruction and the film's placing, and DFT relaxed the lowest that it found, with the ceramic's lower half held and the film's outer layers rigid. There is no dipole correction. Each material's crystal and surface energy, and an insulator's band edges, were calculated once beforehand, and aren't among this design's timed runs.", "check_against_measurements": {"summary": "The work of adhesion was compared with published wetting, mostly read at second hand (Samsonov 1980, Xiao 1996, Nicholas 1998, Frage 2002, and others). Nearly all is of liquid drops, whose works were divided by 0.78, the median ratio of the liquids' measured tensions to the calculated surface energies. Only six pairs on these crystals were scored, too few for a verdict. Changes between Ag, Cu, Co and Ni on TiN were 0.89 J/m² off, against 1.68 for predicting none. The one change of substrate was 2.7 J/m² off, against a single doubtful angle for Co on ZrN, so the least change is supported only for a change of metal. On TiN and TiC, Ag, Cu, Co and Sn came out 0.5 to 1.2 J/m² too high. Pairs that reacted in the laboratory or were disputed were left out, though some are allowed here, such as Co on TiC. The angle was not scored, and the height is unchecked. Those six are all on the rock salt structure. Two that were found later, Cu on Mo₂C and Ag on Ti₂SnC, were missed by 0.1 and 0.2 J/m². The second was calculated to wet fully, so its value is just twice silver's surface energy. The other structures are unchecked, as are films of Sb, Bi and compounds.", "properties": {"work of adhesion": {"bar": "missed, with an error in a change of 1.30 J/m² where at most 0.45 was allowed, on 4 independent changes where 8 were needed", "least_change_taken_as_resolved": "1.5 J/m²"}}}, "warnings": ["This face's ending names its highest atoms, or an ionic crystal's highest cation, which needn't make up its whole outer plane."], "caution": "Some of these results are doubtful; see the notes after them.", "work_of_adhesion_J_per_m2": 1.03, "work_to_part_J_per_m2": 1.18, "work_to_part_before_sides_relax_J_per_m2": 1.44, "work_to_part_by_PET_MAD_J_per_m2": 1.03, "given_back_as_sides_relax_J_per_m2": {"film": 0.16, "ceramic": 0.1}, "contact_angle_degrees": 0, "metal_surface_energy_J_per_m2": 0.52, "ceramic_surface_energy_mean_of_both_faces_J_per_m2": 3.24, "first_layer_above_highest_ceramic_atom_angstrom": 2.1, "first_layer_to_nearest_ceramic_atom": {"In–Ta": {"least_angstrom": 3.16, "mean_angstrom": 3.53, "film_atoms": 13, "film_atoms_near_the_least": 5, "near_means_within_angstrom": 0.35}, "In–N": {"least_angstrom": 2.33, "mean_angstrom": 2.76, "film_atoms": 13, "film_atoms_near_the_least": 8, "near_means_within_angstrom": 0.35}}, "in_the_top_angstrom_of_a_cell_of_the_bare_face": "2 N and 3 Ta", "area_angstrom2": 120.7, "film_principal_strains": [0.0379, -0.0585], "angle_as_laid_between_film_shortest_in_plane_bond_and_face_shortest_repeat_degrees": 6.6, "k_mesh": [3, 2, 1], "crystals": ["Ta₂N is indexed in P-31m, with a = 5.279 Å, c = 4.921 Å, as DFT relaxed it. It started from the Materials Project's entry mp-1079438, which PET-MAD relaxed first."], "structure_relaxed_by_PET_MAD": {"cell_angstrom": [[-0.0, 9.143, 0.0], [-13.197, -4.572, 0.0], [0.0, 0.0, 29.986]], "elements": ["Ta", "Ta", "Ta", "Ta", "Ta", "Ta", "Ta", "Ta", "Ta", "Ta", "Ta", "Ta", "Ta", "Ta", "Ta", "N", "N", "N", "N", "N", "Ta", "Ta", "Ta", "Ta", "Ta", "Ta", "Ta", "Ta", "Ta", "Ta", "Ta", "Ta", "Ta", "Ta", "Ta", "N", "N", "N", "N", "N", "N", "N", "N", "N", "N", "Ta", "Ta", "Ta", "Ta", "Ta", "Ta", "Ta", "Ta", "Ta", "Ta", "Ta", "Ta", "Ta", "Ta", "Ta", "N", "N", "N", "N", "N", "Ta", "Ta", "Ta", "Ta", "Ta", "Ta", "Ta", "Ta", "Ta", "Ta", "Ta", "Ta", "Ta", "Ta", "Ta", "N", "N", "N", "N", "N", "N", "N", "N", "N", "N", "In", "In", "In", "In", "In", "In", "In", "In", "In", "In", "In", "In", "In", "In", "In", "In", "In", "In", "In", "In", "In", "In", "In", "In", "In", "In", "In", "In", "In", "In", "In", "In", "In", "In", "In", "In", "In", "In", "In", "In", "In", "In", "In", "In", "In", "In", "In", "In", "In", "In", "In", "In"], "positions_angstrom": [[-8.836, 2.978, 5.5], [-3.557, 2.978, 5.5], [-6.196, -1.594, 5.5], [-11.475, -1.594, 5.5], [-0.917, 7.549, 5.5], [-6.198, 1.595, 5.501], [-0.918, 1.595, 5.501], [-3.558, 6.167, 5.501], [-8.837, -2.977, 5.501], [-11.476, 1.595, 5.501], [-8.715, -0.001, 5.504], [-3.436, -0.001, 5.504], [-6.075, 4.571, 5.504], [-11.354, 4.571, 5.504], [-0.796, 4.571, 5.504], [-5.278, 0.0, 6.625], [-13.197, -4.572, 6.625], [-2.639, 4.572, 6.625], [-7.918, 4.572, 6.625], [-10.557, 0.0, 6.625], [-9.684, 1.514, 7.87], [-4.405, 1.514, 7.87], [-7.045, 6.085, 7.87], [-12.324, -3.058, 7.87], [-1.766, 6.085, 7.87], [-7.045, 3.058, 7.87], [-1.766, 3.058, 7.87], [-4.405, -1.513, 7.87], [-9.684, -1.513, 7.87], [-12.324, 3.058, 7.87], [-7.027, -0.0, 7.868], [-1.748, -0.0, 7.868], [-4.387, 4.572, 7.868], [-9.666, 4.572, 7.868], [-12.306, -0.0, 7.868], [-7.918, 1.524, 9.115], [-2.64, 1.524, 9.115], [-5.279, 6.096, 9.115], [-10.558, -3.048, 9.115], [-0.0, 6.096, 9.115], [-10.558, 3.048, 9.115], [-5.279, 3.048, 9.115], [-7.918, -1.524, 9.115], [0.0, 3.048, 9.115], [-2.64, 7.62, 9.115], [-8.804, 3.038, 10.376], [-3.52, 3.042, 10.373], [-6.164, -1.533, 10.378], [-11.443, -1.534, 10.377], [-0.88, 7.616, 10.373], [-6.162, 1.528, 10.376], [-0.885, 1.526, 10.376], [-3.523, 6.102, 10.377], [-8.802, 6.101, 10.375], [-11.44, 1.526, 10.373], [-8.788, -0.0, 10.38], [-3.513, -0.0, 10.374], [-6.146, 4.569, 10.378], [-11.429, 4.571, 10.38], [-0.878, 4.571, 10.371], [-5.278, 0.004, 11.562], [-13.199, -4.573, 11.567], [-2.636, 4.575, 11.564], [-7.917, 4.57, 11.554], [-10.559, -0.0, 11.56], [-9.667, 1.534, 12.8], [-4.383, 1.544, 12.802], [-7.03, 6.108, 12.788], [-12.313, -3.035, 12.8], [-1.747, 6.118, 12.804], [-7.034, 3.023, 12.79], [-1.76, 3.028, 12.812], [-4.398, 7.603, 12.794], [-9.67, -1.549, 12.789], [-12.308, 3.021, 12.807], [-7.061, -0.005, 12.798], [-1.789, 0.008, 12.81], [-4.422, 4.57, 12.792], [-9.699, 4.568, 12.79], [-12.352, 0.005, 12.792], [-7.915, 1.515, 13.842], [-2.64, 1.524, 13.768], [-5.273, 6.089, 13.833], [-10.567, -3.053, 13.835], [-13.202, 1.523, 13.762], [-10.559, 3.045, 13.833], [-5.288, 3.049, 13.825], [-7.922, -1.534, 13.828], [-13.192, -1.522, 13.827], [-2.645, 7.615, 13.825], [-7.91, 10.727, 16.212], [-7.928, 7.694, 16.135], [-7.913, 13.679, 15.404], [-10.686, 9.156, 15.42], [-10.549, 6.101, 16.181], [-10.684, 3.033, 16.159], [-13.372, 7.56, 16.121], [-13.255, 4.542, 15.499], [-18.248, 7.506, 16.121], [-15.75, 3.056, 16.156], [-15.742, 0.066, 15.507], [-5.167, 9.148, 15.466], [-18.525, 1.493, 16.165], [-7.888, 6.62, 19.08], [-6.987, 3.49, 18.996], [-5.958, 9.428, 19.05], [-10.994, 6.985, 19.144], [-10.03, 3.836, 19.16], [-9.074, 9.764, 19.154], [-13.092, 3.77, 18.916], [-11.968, 0.782, 18.147], [-16.117, 4.398, 18.97], [-14.932, 1.028, 18.879], [-14.077, 6.95, 19.054], [-17.976, 1.651, 19.147], [-17.077, 7.599, 18.996], [-7.724, 8.435, 21.787], [-6.708, 5.27, 21.787], [-5.693, 11.248, 21.787], [-10.769, 8.787, 21.787], [-9.754, 5.622, 21.787], [-8.739, 2.457, 21.787], [-12.8, 5.974, 21.787], [-11.784, 2.808, 21.787], [-15.845, 6.325, 21.787], [-14.83, 3.16, 21.787], [-13.815, -0.005, 21.787], [-17.876, 3.512, 21.787], [-16.86, 0.347, 21.787], [-9.448, 7.421, 24.486], [-8.433, 4.256, 24.486], [-7.418, 10.234, 24.486], [-12.494, 7.773, 24.486], [-11.479, 4.608, 24.486], [-10.464, 1.443, 24.486], [-14.524, 4.959, 24.486], [-13.509, 1.794, 24.486], [-17.57, 5.311, 24.486], [-16.555, 2.146, 24.486], [-15.54, 8.124, 24.486], [-6.403, 7.069, 24.486], [-18.585, -0.667, 24.486]]}, "structure_relaxed_by_DFT": {"cell_angstrom": [[-0.0, 9.143, 0.0], [-13.197, -4.572, 0.0], [0.0, 0.0, 29.986]], "elements": ["Ta", "Ta", "Ta", "Ta", "Ta", "Ta", "Ta", "Ta", "Ta", "Ta", "Ta", "Ta", "Ta", "Ta", "Ta", "N", "N", "N", "N", "N", "Ta", "Ta", "Ta", "Ta", "Ta", "Ta", "Ta", "Ta", "Ta", "Ta", "Ta", "Ta", "Ta", "Ta", "Ta", "N", "N", "N", "N", "N", "N", "N", "N", "N", "N", "Ta", "Ta", "Ta", "Ta", "Ta", "Ta", "Ta", "Ta", "Ta", "Ta", "Ta", "Ta", "Ta", "Ta", "Ta", "N", "N", "N", "N", "N", "Ta", "Ta", "Ta", "Ta", "Ta", "Ta", "Ta", "Ta", "Ta", "Ta", "Ta", "Ta", "Ta", "Ta", "Ta", "N", "N", "N", "N", "N", "N", "N", "N", "N", "N", "In", "In", "In", "In", "In", "In", "In", "In", "In", "In", "In", "In", "In", "In", "In", "In", "In", "In", "In", "In", "In", "In", "In", "In", "In", "In", "In", "In", "In", "In", "In", "In", "In", "In", "In", "In", "In", "In", "In", "In", "In", "In", "In", "In", "In", "In", "In", "In", "In", "In", "In", "In"], "positions_angstrom": [[-8.836, 2.978, 5.5], [-3.557, 2.978, 5.5], [-6.196, -1.594, 5.5], [-11.475, -1.594, 5.5], [-0.917, 7.549, 5.5], [-6.198, 1.595, 5.501], [-0.918, 1.595, 5.501], [-3.558, 6.167, 5.501], [-8.837, -2.977, 5.501], [-11.476, 1.595, 5.501], [-8.715, -0.001, 5.504], [-3.436, -0.001, 5.504], [-6.075, 4.571, 5.504], [-11.354, 4.571, 5.504], [-0.796, 4.571, 5.504], [-5.278, 0.0, 6.625], [-13.197, -4.572, 6.625], [-2.639, 4.572, 6.625], [-7.918, 4.572, 6.625], [-10.557, 0.0, 6.625], [-9.684, 1.514, 7.87], [-4.405, 1.514, 7.87], [-7.045, 6.085, 7.87], [-12.324, -3.058, 7.87], [-1.766, 6.085, 7.87], [-7.045, 3.058, 7.87], [-1.766, 3.058, 7.87], [-4.405, -1.513, 7.87], [-9.684, -1.513, 7.87], [-12.324, 3.058, 7.87], [-7.027, 0.0, 7.868], [-1.748, 0.0, 7.868], [-4.387, 4.572, 7.868], [-9.666, 4.572, 7.868], [-12.306, 0.0, 7.868], [-7.918, 1.524, 9.115], [-2.64, 1.524, 9.115], [-5.279, 6.096, 9.115], [-10.558, -3.048, 9.115], [-0.0, 6.096, 9.115], [-10.558, 3.048, 9.115], [-5.279, 3.048, 9.115], [-7.918, -1.524, 9.115], [0.0, 3.048, 9.115], [-2.64, 7.62, 9.115], [-8.803, 3.04, 10.37], [-3.522, 3.041, 10.372], [-6.163, -1.528, 10.372], [-11.441, -1.532, 10.371], [-0.882, 7.614, 10.376], [-6.161, 1.529, 10.372], [-0.885, 1.53, 10.375], [-3.524, 6.103, 10.372], [-8.801, 6.101, 10.368], [-11.442, 1.53, 10.371], [-8.79, 0.0, 10.372], [-3.509, 0.002, 10.374], [-6.149, 4.57, 10.37], [-11.431, 4.571, 10.374], [-0.874, 4.572, 10.371], [-5.278, 0.004, 11.555], [-13.2, -4.575, 11.561], [-2.639, 4.573, 11.553], [-7.917, 4.571, 11.547], [-10.557, -0.002, 11.553], [-9.659, 1.544, 12.786], [-4.374, 1.551, 12.801], [-7.016, 6.12, 12.774], [-12.302, -3.017, 12.777], [-1.734, 6.125, 12.793], [-7.027, 3.017, 12.78], [-1.754, 3.024, 12.8], [-4.381, 7.596, 12.775], [-9.656, -1.556, 12.778], [-12.301, 3.02, 12.804], [-7.068, -0.002, 12.79], [-1.792, 0.01, 12.808], [-4.43, 4.567, 12.78], [-9.705, 4.572, 12.778], [-12.355, 0.012, 12.781], [-7.917, 1.52, 13.807], [-2.636, 1.528, 13.772], [-5.27, 6.095, 13.8], [-10.565, -3.048, 13.799], [-13.196, 1.525, 13.767], [-10.549, 3.055, 13.798], [-5.296, 3.052, 13.8], [-7.911, -1.536, 13.795], [-13.183, -1.52, 13.783], [-2.646, 7.608, 13.789], [-7.919, 10.739, 16.177], [-7.94, 7.703, 16.128], [-7.908, 13.679, 15.5], [-10.662, 9.137, 15.447], [-10.546, 6.048, 16.149], [-10.775, 2.965, 16.129], [-13.356, 7.514, 16.108], [-13.273, 4.546, 15.573], [-18.115, 7.464, 16.099], [-15.767, 3.08, 16.159], [-15.685, 0.091, 15.574], [-5.2, 9.118, 15.562], [-18.507, 1.454, 16.128], [-7.888, 6.706, 19.067], [-6.95, 3.62, 18.838], [-5.954, 9.539, 18.868], [-10.985, 6.933, 19.102], [-10.026, 3.802, 19.11], [-9.089, 9.818, 19.082], [-13.104, 3.721, 18.818], [-12.018, 0.667, 18.129], [-16.127, 4.409, 18.988], [-14.969, 0.98, 18.752], [-14.061, 6.93, 19.044], [-17.995, 1.727, 19.136], [-17.055, 7.673, 19.025], [-7.737, 8.427, 21.659], [-6.722, 5.262, 21.659], [-5.706, 11.241, 21.659], [-10.782, 8.779, 21.659], [-9.767, 5.614, 21.659], [-8.752, 2.449, 21.659], [-12.813, 5.966, 21.659], [-11.798, 2.801, 21.659], [-15.858, 6.317, 21.659], [-14.843, 3.152, 21.659], [-13.828, -0.013, 21.659], [-17.889, 3.504, 21.659], [-16.874, 0.339, 21.659], [-9.462, 7.413, 24.358], [-8.446, 4.248, 24.358], [-7.431, 10.227, 24.358], [-12.507, 7.765, 24.358], [-11.492, 4.6, 24.358], [-10.477, 1.435, 24.358], [-14.538, 4.952, 24.358], [-13.522, 1.786, 24.358], [-17.583, 5.303, 24.358], [-16.568, 2.138, 24.358], [-15.553, 8.117, 24.358], [-6.416, 7.062, 24.358], [-18.598, -0.675, 24.358]]}, "work_of_adhesion_is_capped": "The calculated work to part is larger than the metal's own work of cohesion, so the work of adhesion is the latter. The work to part is the interface's, and a margin of under about 0.1 J/m² doesn't settle which would break first.", "notes_on_the_results": {"warnings": ["The first layer's atoms have moved sideways against one another by 1.1 Å in rms, so that layer has turned or rearranged under the rest of the film, and the results are for that structure. In PET-MAD this placing takes 1.03 J/m² to part, against a median of 1.02 for all 16.", "Relaxed from where they part, the two sides would give 1.25 J/m². The work to part is less, since a side lies lower when it's relaxed as it was first made."]}, "run_times": ["search of a film's placings with PET-MAD (142 atoms): 152 s on 16 vCPUs (AMD EPYC).", "r²SCAN+rVV10 relaxation of a slab, 5 runs (52 to 142 atoms): 60 to 448 s each on 16 vCPUs (AMD EPYC, Intel Xeon)."]}